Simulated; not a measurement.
{"material": "amorphous As₃₃Ag₁₇S₅₀", "family": "infrared chalcogenide glasses", "design": {"base": "S", "second": "Ag", "second_percent": 17, "third": "As", "third_percent": 33, "fourth": null, "fourth_percent": 0}, "nominal_atomic_percent": {"Ag": 17.0, "As": 33.0, "S": 50.0}, "method": "The learned potential PET-MAD-S 1.6 cooled 6 melts of about 100 atoms (starting temperature 1100 to 1300 K) at 12 to 15 K/ps, under 1 GPa and with its pressure corrected to DFT's, to 45% of their starting temperature, and then to 300 K in a few ps. r²SCAN+rVV10 then relaxed each glass's atoms and volume at 0 K. The melts were cooled under a load, which was chosen to bring six trial glasses near their measured densities. So fast a quench leaves more disorder than a real glass has, and the composition may really crystallise or unmix. VASP then calculated the cells in r²SCAN+rVV10 at one k-point, without spin. A cell counts as relaxed if no force is over 0.15 eV/Å. A learned potential proposes how the ions follow a strain or a field, and directions in which it slides are pinned. That can leave one cell's modulus a fifth too high. The moduli are Voigt's averages, an upper bound. Neighbours are counted within 0.4 Å of the sum of their covalent radii but not across four-membered rings, and their means are over the atoms. The mean bond length averages each kind of bond's median. The formation energy is from the elements' crystals and molecules, whose runs had their own cutoff and k-meshes, with no correction. The electrons' responses are plain r²SCAN's. The spectrum is of independent electrons on a finer mesh, with the empty bands raised by HSE06's shift. Tauc's line is fitted where α is 100,000 to 400,000 per cm. The index is at 1550 nm, from that spectrum alone. The index leaves out the defects' absorption, below the Tauc gap or under 0.25 eV in r²SCAN. A nearly gapless cell's index can be a fifth from the others'.", "check_against_measurements": {"summary": "Against measurements on chalcogenide films and glasses, this method's mean error, and its root-mean-square error in a change, were: density 3% low and 4% (32 cases, and 1 with no value); Young's modulus 14% low and 20% (32 cases); index 7% high and 11% (18 cases); dielectric constant κ 4% high and 24% (8 cases, and 2 with no value); Tauc gap 22% low and 29% (27 cases). Over amorphous materials of all sorts, they were 1% high and 2% for 50 bond lengths, and 1% high and 13% for 53 coordination numbers. Between like materials the Tauc gap did no better than predicting no change. There were too few cases to judge dielectric constant κ. No formation energy or thermal conductivity was compared.", "properties": {"density": {"bar": "met", "least_change_taken_as_resolved": "10%"}, "Young's modulus": {"bar": "missed, with an error in a change of 20%, against a bar of 13% and 44% for predicting no change", "least_change_taken_as_resolved": "22%"}, "refractive index": {"bar": "missed, with an error in a change of 11%, against a bar of 3.5% and 22% for predicting no change", "least_change_taken_as_resolved": "13%"}, "mean bond length": {"bar": "missed, with an error in a change of 2.7% among films, against a bar of 2% and 22% for predicting no change", "least_change_taken_as_resolved": "4%"}, "mean coordination number": {"bar": "missed, with an error in a change of 13% (15% among films), against a bar of 10% and 69% for predicting no change", "least_change_taken_as_resolved": "17%"}}, "failed": {"Tauc gap, between like materials": "an error in a change of 29%, against a bar of 9% and 24% for predicting no change"}}, "remarks": ["Tauc's line is fitted to the cells' mean r²SCAN spectrum of independent electrons, raised by that much, where α is 100,000 to 400,000 cm⁻¹."], "density_g_per_cm3": {"mean": 4.258, "standard_error": 0.016, "cells": 6}, "youngs_modulus_gpa": {"mean": 27.932, "standard_error": 1.142, "cells": 6}, "refractive_index": {"mean": 2.896, "standard_error": 0.019, "cells": 4}, "static_dielectric_constant": {"mean": 15.634, "standard_error": 0.025, "cells": 2}, "tauc_gap_ev": {"mean": 1.461, "standard_error": 0.07, "cells": 4}, "mean_coordination": {"mean": 3.16, "standard_error": 0.037, "cells": 6}, "mean_bond_length_angstrom": {"mean": 2.446, "standard_error": 0.007, "cells": 6}, "formation_energy_ev_per_atom": {"mean": -0.059, "standard_error": 0.003, "cells": 6}, "reuss_lower_bound_on_youngs_modulus_gpa": 26.159, "neighbours": {"Ag": {"Ag": {"number": 0.784, "median_distance_angstrom": 3.015}, "As": {"number": 0.382, "median_distance_angstrom": 2.792}, "S": {"number": 3.235, "median_distance_angstrom": 2.566}}, "As": {"Ag": {"number": 0.197, "median_distance_angstrom": 2.792}, "As": {"number": 0.525, "median_distance_angstrom": 2.53}, "S": {"number": 2.455, "median_distance_angstrom": 2.282}}, "S": {"Ag": {"number": 1.1, "median_distance_angstrom": 2.566}, "As": {"number": 1.62, "median_distance_angstrom": 2.282}}}, "spectrum": {"note": "Near and below the gap it includes the defect states that so fast a quench leaves.", "photon_energy_ev": [0.5, 1.0, 1.5, 2.0, 2.5, 3.0, 3.5, 4.0, 4.5], "epsilon_2": [0.0, 2.707, 1.878, 1.947, 4.258, 6.463, 8.207, 9.239, 9.223]}, "notes_on_the_results": {"remarks": ["Cell 3 gave no response to a field. Its gap in r²SCAN is under 0.25 eV, which is too narrow for a finite field.", "Cell 4 gave no response to a field. Its gap in r²SCAN is under 0.25 eV, which is too narrow for a finite field.", "HSE06's highest filled and lowest empty levels at Γ, which may be a defect's, lie 0.95, 0.77, 0.53, 0.26 eV apart in the cells. It puts the six levels on each side of the gap 0.50 eV further apart, on average, than r²SCAN does.", "The cells' own indices are 2.908, 2.878, 2.944, 2.855, and those cells' mean density is 4.275 g/cm³."]}, "run_times": ["melt and quench on the learned potential PET-MAD-S 1.6 (with VASP's single points, to correct its pressure), 6 runs (100 atoms): 2,819 to 5,525 s each on 4 vCPUs (AMD EPYC, Intel Xeon).", "r²SCAN+rVV10 relaxation in VASP, 6 runs (100 atoms): 753 to 1,787 s each on 16 vCPUs (AMD EPYC, Intel Xeon).", "r²SCAN response to a field in VASP, 2 runs (100 atoms): 3,577 to 3,908 s each on 16 vCPUs (AMD EPYC, Intel Xeon).", "r²SCAN+rVV10 force constants in VASP, 2 runs (100 atoms): 520 to 789 s each on 16 vCPUs (AMD EPYC, Intel Xeon).", "r²SCAN+rVV10 elastic constants in VASP, 6 runs (100 atoms): 619 to 1,219 s each on 16 vCPUs (AMD EPYC, Intel Xeon).", "HSE06 levels in VASP, 4 runs (100 atoms): 150 to 275 s each on 16 vCPUs (AMD EPYC).", "r²SCAN optical spectrum in VASP, 4 runs (100 atoms): 534 to 660 s each on 16 vCPUs (AMD EPYC, Intel Xeon).", "r²SCAN response to a field in VASP, with no result, 2 runs: 126 to 132 s each on 16 vCPUs (AMD EPYC)."]}